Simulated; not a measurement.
{"formula": "SrAu2Ge", "space_group": "Cmcm", "property": "plasma frequency and Fermi velocity", "method": {"name": "r²SCAN", "program": "The DFT code and BoltzTraP2 26.3.1", "known_error": "In our tests on 28 metals, its plasma frequencies missed the measured ones by 13% in the median and were mostly too high, most of all in the magnets Fe and FeSn, at 1.7 and 2.6 times the measured."}, "notes": ["BoltzTraP2 interpolated the bands from 11204 irreducible k-points. The sums over the Fermi surface are at 300 K, without spin–orbit coupling. The plasma frequency is Drude's, unscreened. All electrons are taken to have one mean free path λ, which isn't calculated. Correlations that make electrons heavier are left out."], "values": {"plasma_frequency_eV": 3.59, "rms_fermi_velocity_1e5_m_per_s": 5.61, "resistivity_times_mean_free_path_1e-16_ohm_m2": 23.1, "lowest_plasma_frequency_eV": 2.67, "highest_plasma_frequency_eV": 4.5, "resistivity_times_mean_free_path_along_best_axis_1e-16_ohm_m2": 16.6, "resistivity_times_mean_free_path_along_worst_axis_1e-16_ohm_m2": 41.4}, "structure": {"cell": {"a": 4.522, "b": 10.77, "c": 7.213}, "sites": [["Sr", "4c", 0, 0.0611, 0.25], ["Au", "8f", 0, 0.3594, 0.0545], ["Ge", "4c", 0, 0.7713, 0.25]], "relaxed_in": "r²SCAN", "starting_structure": "a calculated one from the Alexandria database"}, "ground_state": {"method": "r²SCAN", "program": "dft", "energy_above_hull_meV_per_atom": 78, "magnetic_order": "none"}, "notes_on_the_results": {"notes": ["The plasma frequency is 4.50 eV along c, 3.34 along a and 2.67 along b, with a root mean square of 3.59. On their own k-mesh, these sums have 0.34 states per eV and atom at the Fermi level.", "The resistivity times λ is 16.6 × 10⁻¹⁶ Ω m² along c, 22.1 along a and 41.4 along b, with a harmonic mean of 23.1."]}, "run_times": {"this_property": ["r²SCAN single point with band energies (8 atoms, 300 k-points, bands at 90 k-points): 28 s on 4 vCPUs (AMD EPYC).", "r²SCAN single point with band energies, 19 runs (8 atoms, 300 k-points): from 12 s (bands at 228 k-points) to 51 s (bands at 1,401 k-points) on 16 vCPUs, summing to 8.3 min.", "BoltzTraP2, band interpolation and Boltzmann transport, 4 runs (8 atoms, 4 bands): from 7 s (90 irreducible k-points) to 18 s (1,400 irreducible k-points) on 4 vCPUs (AMD EPYC), summing to 43 s.", "BoltzTraP2, band interpolation and Boltzmann transport, 2 runs (8 atoms, 4 bands): 45 s (3,820 irreducible k-points) and 8.7 min (11,204 irreducible k-points) on 32 vCPUs (AMD EPYC).", "Together these used 7.3 vCPU-hours."]}}